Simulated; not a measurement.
{"formula": "Cs2NaCoCl6", "space_group": "Immm", "property": "a calculation that gave no result", "of": {"calculation": "a search for hops in a learned potential", "settings": {"ion": "Cl", "by": "interstitial"}}, "method": {"name": "a search for hops in a learned potential, for the crystal as relaxed in r²SCAN+U+rVV10 (U = 2.3 eV on Co)", "program": "UPET 0.3.1, and the DFT code"}, "notes": ["The remaining notes are on the crystal's structure and ground state.", "In our tests on five chlorides and bromides, the gap in r²SCAN with a U was up to 1.5 eV too narrow.", "r²SCAN+U+rVV10 can choose the wrong magnetic order, or give one to a crystal that really has none.", "With a U, an order of the d orbitals can distort a crystal far more than it really does."], "structure": {"cell": {"a": 7.197, "b": 7.238, "c": 10.266}, "sites": [["Cs", "4i", 0, 0, 0.2503], ["Na", "2b", 0, 0.5, 0.5], ["Co", "2d", 0.5, 0, 0.5], ["Cl", "4j", 0.5, 0, 0.2659], ["Cl", "8n", 0.2311, 0.2677, 0]], "relaxed_in": "r²SCAN+U+rVV10 (U = 2.3 eV on Co)", "starting_structure": "a calculated one from the Alexandria database"}, "ground_state": {"method": "r²SCAN+U+rVV10", "program": "dft", "energy_above_hull_meV_per_atom": 31, "magnetic_order": "antiferromagnetic"}, "notes_on_the_results": {"notes": ["No barrier is given for interstitial Cl, since the search in the learned potential failed to reach the saddle of a hop that may decide the barrier. So DFT had no sound path to calculate. The search ran in the learned potential PET-OMat, in a supercell of 80 atoms that repeats every 14.4 Å, with the crystal's lattice held. The interstitial and its saddles were then relaxed again in a cell of 320 atoms (20.4 Å), whose energies are given. The potential has no notion of charge. The interstitial can rest in several forms. Form A is at (0.64, 0.14, 0.15), with 1 Na at 2.63 Å, 2 Cs at 3.28 Å and 2 Cl at 2.36 Å. Form B, which is as low, is at (0.36, 0.14, 0.15), with 1 Na at 2.63 Å, 2 Cs at 3.29 Å and 2 Cl at 2.35 Å. Form C, which is 0.01 eV higher, is at (0.00, 0.21, 0.50), with 1 Na at 2.62 Å, 2 Cs at 3.30 Å and 2 Cl at 2.35 Å. Form D, which is 0.01 eV higher, is at (0.21, 0.00, 0.00), with 1 Na at 2.62 Å, 2 Cs at 3.29 Å and 2 Cl at 2.36 Å. Form E, which is 0.36 eV higher, is at (0.12, 0.37, 0.14), with 1 Co at 2.44 Å, 2 Cs at 3.35 Å, 2 Cl at 2.26 to 2.31 Å and 2 more Cl at 3.17 Å. Energies are counted from the interstitial's lowest form. The interstitial's lowest hops are one from form A to form B, of 2.06 Å along a, with its saddle at 0.47 eV; one from form C to form E, in which 2 atoms move, but not in step, by 3.04 and 1.95 Å, at 0.50 eV; one from form A to form B, of 2.08 Å along b, at 0.50 eV; one from form A to form E, in which 2 atoms move together, by 1.90 and 1.63 Å, at 0.50 eV; one from form A to form D, of 2.12 Å along ⟨1 −1 1⟩, at 0.51 eV. Of 40 candidate hops, 24 were followed to a saddle. The search dropped 6 of the 40 beforehand, for lying over about 5 eV halfway or for sliding to another resting place. As the potential relaxes them, without DFT, the hops that it followed to a saddle cross the crystal along c at 0.51 eV, which is at best an upper limit. That figure doesn't count as a value. Halfway along, and roughly relaxed by the potential in the smaller cell, 2 hops whose saddles weren't reached lie at 0.28 eV (though its saddle is probably over 0.37) and 0.28 eV (though its saddle is probably over 0.37). The search broke down there, so that is no result. Every barrier, place, length and energy here, but the perfect crystal's, comes from structures that the learned potential relaxed and DFT didn't. Fixed settings of the search for hops, unless a run says otherwise: BFGS relaxes the defect's forms to 0.015 eV/Å or for 150 steps, whichever comes first. Each hop is first relaxed halfway along, in up to 5 of the roomiest ways past the atoms in between. Only hops that may bear on a barrier, and a few more, get a band, by one of those ways. Another way gets one only if its middle lies below that band's top, so a lower way can be missed. A band starts with 5 to 9 images between its ends, and has springs of 1 eV/Å² and the improved tangent. FIRE moves it to 0.3 eV/Å or for 25 steps, and then, with its top image climbing and looser limits for the others, to 0.04 eV/Å or for 80 steps. A band that passes a resting place is split there. A top image that hasn't settled is then moved on its own, by BFGS. A hop is given up if its ends relax to other places, if over 0.12 eV/Å is left on its top image, or if an atom jumps over 2.2 Å between images. In a larger cell BFGS relaxes each form and saddle to 0.01 eV/Å or for 110 steps, with a saddle kept from moving along its unstable mode, or along its band if none is found. It counts as lost there if its fastest atom's distance to one of its 4 nearest neighbours changes by over 0.3 Å. Any band still running 120 minutes into the search is stopped, and so is any relaxation at 180 minutes. Fixed settings of the denser bands in PET-OMat: up to 12 hops that still have no saddle, and may decide the easiest path or the barrier that was asked for, get such bands from two starts, and keep the lower. Those have 7 to 35 images between their ends, whatever number the run has set, and springs of 5 eV/Å². FIRE moves them whole for up to 250 steps, and only then do their top images climb, by BFGS. They are given up 220 minutes into the search, and in this potential the search's other two limits on time are 180 minutes longer than usual. Within one search, any second potential only recalculates the energies, with no atom moved, and its figures aren't given here.", "The remaining notes are on the crystal's structure and ground state.", "The crystal's structure is within 0.1 Å of space group Fm-3m.", "The crystal's relaxation began in space group Fm-3m with 10 atoms in the primitive cell, and didn't keep that symmetry."]}, "run_times": {"this_calculation": ["The learned potential PET-OMat, relaxations and nudged elastic bands for an interstitial's hops, then single points of the smaller cell in MACE-MPA-0 (81 atoms, at least 24 paths, minima and saddles relaxed again with 321 atoms): 1.7 h on 16 vCPUs (Intel Xeon)."]}}